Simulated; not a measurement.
{"formula": "Al8SbAs7", "space_group": "F-43m", "property": "lattice thermal conductivity", "of": {"temperature_K": 600}, "method": {"name": "the phonons' Boltzmann equation with three-phonon, four-phonon and isotope scattering, and wave-like tunnelling between branches, on forces from r²SCAN", "program": "The DFT code, phono3py 4.13 and FourPhonon 1.3, with our own scripts for the force constants", "known_error": "In our test of r²SCAN near 300 K on 44 crystals that are bonded in three dimensions, it lay typically 13% above single crystals' measured values and 50% above polycrystals', and one in ten was off by a factor of 2."}, "notes": ["The conductivity is the ordered model's. Scattering by disorder is left out, so the disordered alloy's may be several times lower, above all where it mixes unlike masses.", "The conductivity is a mean over directions, for the perfect lattice as it is at 0 K, whether or not that survives to this temperature.", "The force constants were fitted to the forces in 54 randomly displaced supercells, with Born charges found by perturbation theory with r²SCAN.", "The strongest bonds set the cubic forces' share, which says little of a loosely held atom.", "The carriers' medians are weighted by the heat that each mode carries, and that of the free path needn't be the product of the other two. These medians follow whichever modes still carry the heat, so more scattering can raise them.", "Branches are counted from the lowest at each wavevector.", "The phonons' mesh has 343 wavevectors, and a listed mode's share of the heat is that of all its equivalent wavevectors together. The modes nearest Γ also stand for the longer waves that the mesh misses, so their shares, and those of the lowest frequencies, depend on the mesh. The four-phonon rates are sampled at random, so the lifetime and share of a mode that is scattered mostly that way can be far off.", "Tunnelling between branches is in the conductivity, and is left out of the shares of the heat and of the medians. Tunnelling isn't calculated again for any figure in grains, with one isotope or without four-phonon scattering.", "The grains' walls are taken to scatter every phonon.", "This cell is nearly made up of copies of a smaller one, whose branches it folds together, so tunnelling's share isn't settled. In our test, on structures that a learned potential relaxed and with its forces, practically pure MgO, Si and AlN in cells of 16 to 64 atoms got 11 to 25% less conductivity than in their own cells, and up to 22% of it counted as tunnelling, against under 1%.", "Wavevectors q are in the reciprocal axes of the conventional cell.", "The values leave out spin–orbit coupling.", "The remaining notes are on the crystal's structure and ground state.", "The gap in r²SCAN is typically 20 to 30% too narrow, by our tests.", "With spin–orbit coupling a gap in r²SCAN is usually too narrow, so it needn't be nearer the real one than the gap without."], "structure": {"cell": {"a": 11.485}, "sites": [["Al", "16e", 0.13, 0.13, 0.13], ["Al", "16e", 0.6246, 0.6246, 0.6246], ["Sb", "4a", 0, 0, 0], ["As", "4b", 0.5, 0.5, 0.5], ["As", "24g", 0.5004, 0.25, 0.25]], "relaxed_in": "r²SCAN", "starting_structure": "an ordered model of a disordered alloy, made by putting other elements into a structure from the Materials Project or the Crystallography Open Database and relaxing it with the learned potential PET-OMat"}, "values": {"conductivity_W_per_m_K": 24, "isotopically_pure_conductivity_W_per_m_K": 24, "conductivity_in_100_nm_grains_W_per_m_K": 9.9, "lattice_thermal_diffusivity_mm2_per_s": 14, "isochoric_heat_capacity_MJ_per_m3_K": 1.7, "heat_carriers": {"median_free_path_nm": 180, "median_speed_km_per_s": 2.9, "median_lifetime_ps": 59, "percent_of_heat_capacity_that_carries_half_the_heat": 1.5}, "frequency_below_which_heat_is_carried_cm-1": {"50%": 60, "90%": 116}, "percent_of_heat_by_frequency_cm-1": {"0 to 40": 15, "40 to 60": 33, "60 to 80": 22, "80 to 100": 11, "100 to 120": 10, "120 to 140": 4, "over 140": 4}, "percent_of_heat_by_branch": {"1": 23, "2": 23, "3": 19, "4": 7, "5": 1, "6": 2, "7 to 48": 25}, "modes_that_carry_the_most_heat": [{"branch": 3, "at": "q = (1/7, 1/7, 1/7)", "equivalent_wavevectors": 8, "frequency_cm-1": 44, "speed_km_per_s": 6.0, "lifetime_ps": 100, "percent_of_heat": 7.4}, {"branch": 3, "at": "q = (2/7, 0, 0)", "equivalent_wavevectors": 6, "frequency_cm-1": 44, "speed_km_per_s": 5.2, "lifetime_ps": 130, "percent_of_heat": 5.1}, {"branch": 1, "at": "q = (3/7, 1/7, 1/7)", "equivalent_wavevectors": 24, "frequency_cm-1": 44, "speed_km_per_s": 3.3, "lifetime_ps": 91, "percent_of_heat": 4.2}, {"branch": 1, "at": "q = (1/7, 1/7, 1/7)", "equivalent_wavevectors": 8, "frequency_cm-1": 22, "speed_km_per_s": 2.9, "lifetime_ps": 250, "percent_of_heat": 4.1}, {"branch": 2, "at": "q = (1/7, 1/7, 1/7)", "equivalent_wavevectors": 8, "frequency_cm-1": 22, "speed_km_per_s": 2.9, "lifetime_ps": 250, "percent_of_heat": 4.1}, {"branch": 2, "at": "q = (3/7, 1/7, 1/7)", "equivalent_wavevectors": 24, "frequency_cm-1": 45, "speed_km_per_s": 2.9, "lifetime_ps": 100, "percent_of_heat": 3.6}, {"branch": 3, "at": "q = (2/7, 2/7, 0)", "equivalent_wavevectors": 12, "frequency_cm-1": 67, "speed_km_per_s": 5.0, "lifetime_ps": 62, "percent_of_heat": 3.6}, {"branch": 4, "at": "q = (3/7, 1/7, 1/7)", "equivalent_wavevectors": 24, "frequency_cm-1": 76, "speed_km_per_s": 4.4, "lifetime_ps": 40, "percent_of_heat": 3.2}], "heat_capacity_weighted_anharmonic_linewidth_percent_of_frequency": 0.79, "cubic_forces_at_classical_thermal_displacements_percent_of_harmonic": 22, "four_phonon_percent_of_heat_carrying_phonons_scattering": 24, "tunnelling_percent_of_conductivity": null}, "ground_state": {"method": "r²SCAN", "program": "dft", "energy_above_hull_meV_per_atom": 20, "magnetic_order": "none"}, "notes_on_the_results": {"notes": ["The conductivity would be 37% higher without four-phonon scattering, and unchanged in the relaxation-time approximation.", "Our own correction for the longest sound waves, which phono3py's mesh samples poorly, gives 13% of the conductivity.", "A separate calculation of its harmonic spectrum, by frozen waves, found no imaginary mode at its own wavevectors."]}, "run_times": {"this_property": ["Drawing of randomly displaced supercells: 1 s on 4 vCPUs (AMD EPYC).", "r²SCAN single point, 6 runs (48 atoms, 4 k-points): 10 to 15 s each on 4 vCPUs (AMD EPYC), summing to 81 s.", "r²SCAN single point, 52 runs: from 8 s (48 atoms, 2×2×2 k-mesh) to 32 s (80 atoms, 12 k-points) on 16 vCPUs (AMD EPYC), summing to 12 min.", "r²SCAN DFPT permittivity and Born charges with their ground state (16 atoms, 4×4×4 k-mesh, 4×4×4 k-mesh for the density and further k-points of its own for the field's response): 18 s on 16 vCPUs (AMD EPYC).", "phono3py and FourPhonon, phonon Boltzmann transport with three-phonon scattering and randomly sampled four-phonon processes, after a fit of force constants to given forces (16 atoms, 343 three-phonon q-points): 76 s on 16 vCPUs (AMD EPYC).", "Together these used 3.7 vCPU-hours."]}}